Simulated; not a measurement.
{"formula": "K3Ce2ZrSe6", "space_group": "C2/m", "property": "a calculation that gave no result", "of": {"calculation": "a fit to the energies of spin orders", "settings": {"transition": "Néel"}}, "method": {"name": "a fit to the energies of spin orders, for the crystal as relaxed in r²SCAN+rVV10", "program": "The DFT code for the ground state"}, "notes": ["The remaining notes are on the crystal's structure and ground state.", "r²SCAN leaves the 4f electron of trivalent Ce at the Fermi level, which can make an insulator a metal. A partly filled 4f shell has several states in r²SCAN, and a calculation can end in one that is up to 0.1 eV per atom above the lowest.", "Beside the open 4f shell of trivalent Ce, Eu or Yb, the gap in r²SCAN+rVV10 usually opens at the 4f levels, and was 4 to 8 times too narrow in our tests on five oxides.", "r²SCAN+rVV10 can choose the wrong magnetic order, or give one to a crystal that really has none."], "caution": "Some of these results are doubtful; see the notes after them.", "structure": {"cell": {"a": 7.378, "b": 12.601, "c": 7.943, "beta": 107.51}, "sites": [["K", "2a", 0, 0, 0], ["K", "4g", 0, 0.3304, 0], ["Ce", "4h", 0, 0.1707, 0.5], ["Zr", "2d", 0, 0.5, 0.5], ["Se", "4i", 0.2584, 0, 0.706], ["Se", "8j", 0.2304, 0.343, 0.7123]], "relaxed_in": "r²SCAN+rVV10", "starting_structure": "a calculated one from the Alexandria database"}, "ground_state": {"method": "r²SCAN+rVV10", "program": "dft", "energy_above_hull_meV_per_atom": 36, "magnetic_order": "antiferromagnetic"}, "notes_on_the_results": {"notes": ["Those differ slightly, which adds to the error of any difference between the runs, and can by itself fail a check.", "The calculation in r²SCAN+rVV10 gave no ordering temperature. The couplings were to be fitted to the energies of collinear orders. 15 runs were made, in cells of up to 24 atoms, of which 5 are left out, for moments that changed their sizes or directions. The k-meshes have 30 to 63 points. That leaves too few to fix the couplings, so there are no values. Spins that turn over or change size with their order don't follow a Heisenberg model."]}, "run_times": {"this_calculation": ["r²SCAN+rVV10 single point, 12 runs (spin-polarised): from 68 s (12 atoms, 63 k-points) to 33 min (24 atoms, 32 k-points) on 16 vCPUs (Intel Xeon), summing to 79 min.", "r²SCAN+rVV10 single point, 3 runs (24 atoms, 32 k-points, spin-polarised): 33 to 80 s each on 16 vCPUs (Intel Xeon), summing to 2.9 min.", "Together these used 22 vCPU-hours."]}}